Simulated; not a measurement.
{"film": "amorphous In–Zn oxide (In:Zn = 1:3)", "defect": "one added H", "method": "Plane-wave PAW DFT in VASP 6.6.1, with the potentials In_d, Ga_d_GW, Zn, O and H, at 450 eV, in a periodic amorphous cell of about 72 metal atoms, made self-consistent at the one k-point (¼, ¼, ¼). Each run begins with a rough one in PBEsol, which in a charged cell gives a BRMIX warning, as it starts from neutral atoms. Every run is a single point at a structure that r²SCAN relaxed in our DFT code, in a cell that a learned potential had quenched. A defect's structure is a minimum from a search about one site. It needn't be the lowest there, nor its charge the stable one. The cell has one defect for about 100 O, and a uniform background cancels any charge. Its O are matched to the perfect film's by the least movement, which also names any vacant site, and a distance from the defect is from the nearest of that site and its H. The O K edge is the absorption of X-rays by one O's 1s electron, in the dipole approximation, as the mean of three polarisations. The cell is made self-consistent, without spin, with a whole 1s electron or half of one taken from that O and from the cell, in the meta-GGA r²SCAN or LAK. With that density held, the empty levels are found at four special k-points. A line's energy is its level, plus the cost in total energy of the whole hole in the same functional, plus one constant for each method, which puts crystalline ZnO's highest peak at 537.6 eV, the median of seven published spectra, which span 1.1 eV. Lines are Gaussians, 1 eV wide at half height, and there are no vibrations or excitations of a second electron. Everything is for 528 to 548 eV. The edge is where the cross-section first reaches 0.25 Mb, the mean energy is weighted by it, and a peak is a maximum that stands out by 3% of the highest. An initial-state shift is the depth of r²SCAN's 1s level with no hole, less the mean in the perfect cell. For that, the levels of the half of the atoms that lie furthest from the defect are aligned with the perfect cell's. The O is the hydroxyl's, or at a vacancy the one within 4 Å whose level the vacancy changes most, up or down. It's compared with the O at the same site of the perfect film. A film's spectrum would be the mean over all its O. The initial-state shifts aren't corrected for the charged defect's periodic images or background. In, Ga and Zn count as bonded to O within 2.65, 2.35 and 2.5 Å, and to H within 2.45, 2.2 and 2.25, and H to O within 1.3.", "film's_making": "The film is modelled by 7 cubic, periodic and stoichiometric cells of 153 atoms, with no surface and no hydrogen of their own. A learned potential cooled each from a melt, at 30 K/ps from 1,900 to 700 K, at no pressure. Most compositions were cooled more slowly, but those like this one then tend to crystallise. 3 more of this film's cells were dropped for beginning to crystallise. r²SCAN relaxed the cells to zero pressure, though a cube keeps a shear stress of about 1 GPa, and aged them: it put a vacancy (neutral, and +2) or a proton at each O, or a hydride beside each metal atom, relaxed, undid that and relaxed again, and kept any form that was over 0.04 eV lower with no O–O or metal–metal bond. A wider search can still find lower ones. A sputtered or ALD film isn't made so, and its structure may differ.", "known_errors": "At three sites in r²SCAN with a whole hole, a 3×3×3 mesh in place of the four k-points changed the cross-section by 1% on average, and moved the edge and peaks by at most 0.1 eV, though a faint peak can come or go. No larger cell was tried, and no second code has repeated a spectrum.", "lab_check": "Six measured peaks of crystalline β-Ga₂O₃, In₂O₃ and Mg(OH)₂ were compared with our nearest ones. On the scale that we had fixed beforehand, from the highest peaks of ZnO and MgO, r²SCAN's with a whole hole were 1.0 eV off on average, or 30% of the peaks' spacing, which misses our bar of 15%. That matched different peaks of MgO, so after seeing the spectra we set the scale here on ZnO alone. On it the miss is 0.5 eV (15%) with a whole hole in either functional, which is no fresh test. Half a hole does as well on the oxides, but gives no separate first peak in the hydroxide. The heights weren't checked, and we found no measured spectrum of a film like these or of a defect.", "series": "O K edges: added H atoms in amorphous In–Zn oxide (In:Zn = 1:3)", "cell": {"name": "cell 4, site 120", "atoms_with_no_defect": "In18 Zn54 O81", "side_Å": 12.36, "film's_density_g/cm³": 6.03}, "charge": "+1", "hydrogen_is": "a hydroxyl", "atoms_within_4_Å_of_the_defect_or_described_below,_by_their_numbers_in_this_cell,_xyz_in_Å": "H 153: 0.00 0.00 0.00; O 131: -0.52 0.63 -0.54; O 74: 1.47 -1.13 0.54; Zn 38: 1.19 -1.81 -1.30; Zn 71: 0.89 1.32 -1.99; Zn 55: -0.87 2.40 0.24; O 137: -0.78 -1.82 -1.65; Zn 40: -1.53 -2.09 0.11; Zn 20: -0.79 0.52 2.45; Zn 30: 2.65 0.34 0.18; Zn 65: -1.41 -0.08 -2.30; O 125: -1.69 -1.20 1.88; O 130: 0.01 2.29 1.95; O 75: 2.08 2.11 -0.74; O 120: 1.94 -0.36 -2.44; Zn 24: 1.98 -0.81 2.69; O 86: -0.70 1.84 -2.98; O 136: 2.86 0.90 2.02; Zn 33: 1.56 -3.07 1.13; O 149: -0.37 -3.58 0.82; Zn 66: -3.65 0.93 -0.51; Zn 50: 1.96 2.59 1.99; O 77: 0.60 0.16 3.75; O 90: -2.84 2.62 0.12", "about_this_form": ["The film doesn't go back once this defect is undone, so its changes include a lasting rearrangement."], "O": "atom 131", "is": "a hydroxyl's O", "neighbours_(and_how_many_O_each_metal_has)": "Zn at 1.96 Å (4 O), Zn at 2.10 Å (5 O), Zn at 2.13 Å (4 O); H at 0.981 Å", "from_the_defect_Å": 0.98, "in_the_perfect_film": "Zn at 1.94 Å (4 O), Zn at 1.96 Å (4 O), Zn at 1.99 Å (5 O), Zn at 2.32 Å (5 O)", "moved_from_there_Å": 1.07, "initial-state_shift_in_r²SCAN_eV": 0.81, "of_which_the_change_from_the_perfect_film_eV": 1.19, "absorption_in_the_perfect_film": {"cross-section_in_Mb_at_every_0.5_eV_from_528_eV": {"r²SCAN, whole hole": "0.00 0.00 0.00 0.00 0.01 0.04 0.09 0.19 0.34 0.55 0.80 1.00 1.09 1.08 0.97 0.82 0.71 0.60 0.55 0.51 0.47 0.46 0.44 0.45 0.53 0.63 0.62 0.60 0.61 0.63 0.64 0.60 0.50 0.40 0.35 0.31 0.28 0.27 0.29 0.32 0.34", "r²SCAN, half a hole": "0.00 0.00 0.00 0.01 0.04 0.08 0.15 0.24 0.37 0.56 0.77 0.92 1.09 1.20 1.15 1.03 0.86 0.76 0.71 0.64 0.60 0.53 0.50 0.54 0.64 0.70 0.75 0.75 0.74 0.77 0.80 0.72 0.61 0.52 0.44 0.38 0.33 0.34 0.37 0.38 0.38", "LAK, whole hole": "0.00 0.00 0.00 0.00 0.02 0.05 0.11 0.22 0.38 0.59 0.83 1.00 1.06 1.02 0.89 0.76 0.67 0.57 0.52 0.48 0.44 0.44 0.43 0.44 0.51 0.60 0.60 0.58 0.58 0.61 0.63 0.59 0.49 0.40 0.34 0.30 0.28 0.27 0.29 0.32 0.33"}, "peaks_in_eV_(and_Mb)": {"r²SCAN, whole hole": "534.2 (1.10), 540.7 (0.64), 543.0 (0.64)", "r²SCAN, half a hole": "534.5 (1.20), 542.9 (0.80)", "LAK, whole hole": "534.0 (1.06), 543.0 (0.63)"}, "edge_eV": {"r²SCAN, whole hole": 531.71, "r²SCAN, half a hole": 531.56, "LAK, whole hole": 531.6}, "mean_energy_eV": {"r²SCAN, whole hole": 538.53, "r²SCAN, half a hole": 538.72, "LAK, whole hole": 538.49}}, "absorption_with_the_defect": {"cross-section_in_Mb_at_every_0.5_eV_from_528_eV": {"r²SCAN, whole hole": "0.00 0.00 0.00 0.00 0.00 0.00 0.00 0.00 0.01 0.03 0.09 0.20 0.37 0.57 0.84 1.12 1.21 1.12 1.01 1.00 1.01 0.98 0.96 0.96 0.90 0.74 0.58 0.50 0.48 0.46 0.44 0.46 0.49 0.46 0.41 0.38 0.35 0.34 0.35 0.33 0.36", "r²SCAN, half a hole": "0.00 0.00 0.00 0.00 0.00 0.00 0.00 0.01 0.03 0.06 0.12 0.20 0.29 0.44 0.68 0.89 0.97 0.88 0.88 0.94 0.92 0.95 1.10 1.26 1.24 1.06 0.86 0.78 0.72 0.63 0.61 0.64 0.63 0.58 0.54 0.48 0.44 0.42 0.40 0.40 0.43", "LAK, whole hole": "0.00 0.00 0.00 0.00 0.00 0.00 0.00 0.00 0.01 0.03 0.08 0.20 0.36 0.55 0.80 1.08 1.21 1.15 1.03 0.99 0.99 0.95 0.91 0.92 0.88 0.75 0.60 0.49 0.47 0.45 0.42 0.44 0.48 0.47 0.41 0.38 0.35 0.34 0.35 0.33 0.34"}, "peaks_in_eV_(and_Mb)": {"r²SCAN, whole hole": "535.9 (1.21), 544.0 (0.49)", "r²SCAN, half a hole": "535.9 (0.97), 539.7 (1.28)", "LAK, whole hole": "536.0 (1.21), 544.2 (0.48)"}, "edge_eV": {"r²SCAN, whole hole": 533.65, "r²SCAN, half a hole": 533.81, "LAK, whole hole": 533.67}, "mean_energy_eV": {"r²SCAN, whole hole": 539.47, "r²SCAN, half a hole": 540.08, "LAK, whole hole": 539.47}}, "change_from_the_perfect_film_eV": {"edge": {"r²SCAN, whole hole": 1.94, "r²SCAN, half a hole": 2.25, "LAK, whole hole": 2.08}, "mean energy": {"r²SCAN, whole hole": 0.94, "r²SCAN, half a hole": 1.37, "LAK, whole hole": 0.98}}, "run_times": ["r²SCAN ground state, with core levels and field gradients, in VASP, 2 runs (153 to 154 atoms): 417 to 557 s each on 16 vCPUs (AMD EPYC).", "r²SCAN single point with a core hole, and its absorption at that density, in VASP, 2 runs (153 to 154 atoms): 1,393 to 1,734 s each on 16 vCPUs (AMD EPYC, Intel Xeon).", "r²SCAN single point with half a core hole, and its absorption at that density, in VASP, 2 runs (153 to 154 atoms): 1,590 to 1,753 s each on 16 vCPUs (AMD EPYC).", "LAK single point with a core hole, and its absorption at that density, in VASP, 2 runs (153 to 154 atoms): 1,287 to 2,031 s each on 16 vCPUs (AMD EPYC, Intel Xeon).", "LAK ground state, with core levels and field gradients, in VASP, 2 runs (153 to 154 atoms): 448 to 718 s each on 16 vCPUs (AMD EPYC)."]}